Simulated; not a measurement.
{"formula": "Sr3As4", "space_group": "Fdd2", "property": "point defect", "of": {"defect": "O on As's site", "site": ["As", "16b", 0.0859, 0.3299, 0.4811]}, "method": {"name": "DD-RSH-CAM supercell at one k-point, with the atoms held where r²SCAN+rVV10 left them after a search in PBEsol, and corrected for its size", "program": "VASP 6.6.1, with our DFT code for the band gap and the permittivities, and pydefect 0.10.1 for the correction", "known_error": "Seventeen donors' levels were 0.19 eV from measured ones on average, but the six deeper than 0.1 eV were 0.4 off and the worst 1.7."}, "notes": ["Charges from +1 to −1 were calculated, in a supercell of 56 atoms whose images lie 12.0 Å apart. There, at one mean-value k-point, away from Γ, VASP relaxed eleven defect structures with PBEsol, and then, with r²SCAN+rVV10, the best at each charge that the defect held. A relaxation stops, often at its first step in the second functional, once it is predicted to gain under 4 meV more in the first or 8 meV in the second, and that gain is counted. One that runs out of steps may have up to 50 meV left. The size correction (after Kumagai and Oba) uses a static permittivity of 13.5 to 18.7 by axis. Of two sites it is on the one that is lowest at a charge of +1, by 0.85 eV in PBEsol. Its other charges were started only there, and on another site its levels may differ.", "Only the nearest neighbours are listed, so longer bonds may be left out."], "caution": "Some of these results are doubtful; see the notes after them.", "values": {"host_band_gap_eV": 1.2, "stable_charges": null, "transition_levels": [{"charges": "+1/-1", "above_valence_band_eV": null, "below_conduction_band_eV": null}]}, "structure": {"cell": {"a": 14.845, "b": 17.854, "c": 5.975}, "sites": [["Sr", "8a", 0, 0, 0], ["Sr", "16b", 0.002, 0.1672, 0.4745], ["As", "16b", 0.0859, 0.3299, 0.4811], ["As", "16b", 0.0859, 0.4978, 0.001]], "relaxed_in": "r²SCAN+rVV10", "starting_structure": "a measured one from the Crystallography Open Database"}, "ground_state": {"method": "r²SCAN+rVV10", "program": "our DFT code", "energy_above_hull_meV_per_atom": 0, "magnetic_order": "none"}, "notes_on_the_results": {"notes": ["VASP then ran DD-RSH-CAM on two of the defect's structures and on the perfect cell, with the atoms held. Those are the states that were stable in r²SCAN or might become so, and the hybrid hasn't tested any other charge. The valence-band top is the perfect cell's highest level, moved by r²SCAN's step from its k-point to the true top, and the gap of 1.2 eV is DD-RSH-CAM's by our DFT code. DD-RSH-CAM's share of exact exchange falls from 100% at short range to 10% at long range, which is the inverse of the crystal's electronic permittivity, and is half way between at 0.4 Å.", "As the Fermi level rises through the gap, the defect's charge seems to go from +1 to −1. (+1/−1) isn't settled: at a charge of 0, the search for a trapped hole found only one that has at most a quarter of its orbital on any one atom, and whose depth this method can't give. Such a carrier can still be a small polaron that one atom shares with its neighbours. By r²SCAN or r²SCAN+rVV10, with the self-interaction taken out, most that we examined had over two thirds of their orbital on seven atoms. Whatever that state's energy, the charges +1 and −1 cross 0.56 eV above the valence-band top and 0.64 eV below the conduction-band bottom, so the acceptor level is at least that deep. The charge of +1 may not be stable at all, since the state at a charge of 0 may lie lower.", "Counting from the valence-band top, the study from r²SCAN+rVV10's energies, in HSE06's gap of 1.1 eV, has (+1/−1) unsettled at 0.40 eV.", "At a charge of +1, it has 1 As at 1.87 Å, where As had 1 As at 2.47 Å, and lies 0.9 Å off the site. At a charge of −1, it has 4 Sr at 2.37 to 2.49 Å, where As had 1 As at 2.47 Å (of which 1 As is now 3.47 Å away), and lies 1.1 Å off the site, and one Sr atom has moved 1.2 Å towards the defect's site.", "At a charge of +1, DD-RSH-CAM leaves a force of 0.8 eV/Å, net of any in the perfect cell, on an atom, so that state might gain up to some tenths of an eV by relaxing.", "The remaining notes are on the crystal's structure and ground state.", "At its size, the gap in r²SCAN+rVV10 is typically 20 to 40% too narrow, by our tests, and can be under half the real one."]}, "run_times": {"this_property": ["Our DFT code, r²SCAN DFPT permittivity and Born charges with their ground state (14 atoms, 81 k-points, further k-points of its own for the field's response): 1.8 min on 16 vCPUs (AMD EPYC).", "Our DFT code, RPA@r²SCAN dielectric matrix at one q-point with its ground state (14 atoms, 3 k-points, 1,652 empty bands, 150 eV screening cutoff): 91 s on 16 vCPUs (AMD EPYC).", "Our DFT code, DD-RSH-CAM single point (14 atoms, 45 k-points): 3.3 min on 16 vCPUs (AMD EPYC).", "Our DFT code, DD-RSH-CAM's screened stand-in single point with band energies (14 atoms, 45 k-points, bands at 3 k-points): 5.5 min on 16 vCPUs (AMD EPYC).", "Our DFT code, r²SCAN single point, 2 runs (14 atoms): 14 s (24 k-points) and 41 s (160 k-points) on 4 vCPUs (AMD EPYC).", "Our DFT code, r²SCAN single point with band energies (14 atoms, 81 k-points, bands at 89 k-points): 86 s on 16 vCPUs (Intel Xeon).", "Our DFT code, r²SCAN single point with band energies, 2 runs (14 atoms): 36 s (75 k-points, bands at 4 k-points) and 38 s (81 k-points, bands at 18 k-points) on 4 vCPUs (AMD EPYC).", "Our DFT code, HSE06 single point with band energies (14 atoms, 45 k-points, bands at 3 k-points): 6.7 min on 16 vCPUs (Intel Xeon).", "Our DFT code, r²SCAN DFPT Γ-point phonons, permittivity and Born charges with their ground state (14 atoms, 81 k-points, further k-points of its own for the field's response): 3.0 min on 16 vCPUs (AMD EPYC).", "pydefect, finite-size charge corrections, 26 runs: 2 to 3 s each on 4 vCPUs, summing to 57 s.", "Its runs, timed or not, include those on the perfect crystal, and the semilocal search for the defect's structures."]}}